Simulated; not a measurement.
{"formula": "Y3Ru4Al12", "space_group": "P6_3/mmc", "property": "surface energy and work function", "of": {"face": "(1 0 -1 0)", "terminations": ["2 Y, with 4 Al at 0.23 Å beneath it as cut", "4 Al, with Y at 0.44 Å beneath it as cut"]}, "method": {"name": "r²SCAN on a slab", "program": "dft", "known_error": "In our r²SCAN tests on four faces of Fe and Ni, work functions were 0.25 to 1.0 eV too low, and Fe's mean surface energy matched measurement; other magnets' are untested."}, "notes": ["The slab was started in the crystal's magnetic order, and no other was tried at the face.", "The surface stress is rough: in our test on one face of a metal, it went from 0.8 to 1.9 N/m with the mesh and the thickness.", "The cut breaks 21.6 Al–Al (2.72 to 2.97 Å), 18.0 Y–Al (2.94 to 3.19 Å), 9.6 Ru–Al (2.53 to 2.67 Å), 4.8 Y–Ru (3.35 Å) and 2.4 Y–Y (3.69 Å) bonds per nm², for the two new faces together.", "The slab's two sides differ, so its energy and stress are their means, and any pair of numbers is in the order of the terminations.", "The slab is bare and stoichiometric. A learned potential (PET-OMat) chose its cut and starting positions, from which r²SCAN relaxed it, with its middle held. A reconstruction may have been missed, and no other thickness was tried."], "caution": "The crystal's structure or ground state is in some doubt; see the notes after the results.", "values": {"mean_surface_energy_J_per_m2": 1.61, "work_function_eV": [3.33, 4.05], "mean_tensile_surface_stress_averaged_over_directions_N_per_m": 1.4, "outer_atoms_move_out_from_slab_middle_A": [{"Y": -0.15}, {"Al": -0.13}]}, "structure": {"cell": {"a": 8.773, "c": 9.513}, "sites": [["Y", "6h", 0.1933, 0.3866, 0.25], ["Ru", "2a", 0, 0, 0], ["Ru", "6g", 0.5, 0, 0], ["Al", "2b", 0, 0, 0.25], ["Al", "4f", "1/3", "2/3", 0.0082], ["Al", "6h", 0.5611, 0.1222, 0.25], ["Al", "12k", 0.1624, 0.3248, 0.5766]], "relaxed_in": "r²SCAN", "starting_structure": "a calculated one from the Materials Cloud three-dimensional crystals database, as copied in the data set Massive Atomic Diversity", "slab": {"atoms": 76, "thickness_A": 15.2, "surface_cell": {"a": 8.77, "b": 9.51, "gamma": 90.0}}}, "ground_state": {"method": "r²SCAN", "program": "dft", "energy_above_hull_meV_per_atom": 0, "magnetic_order": "ferromagnetic", "kind_of_order_is_decided_in_this_method": false}, "notes_on_the_results": {"notes": ["Another cut of this face gives 1.63 J/m², as the mean of its two sides.", "The remaining notes are on the crystal's structure and ground state.", "The magnetic order is undecided, since a rougher run with opposed spins, which are slight within the atomic spheres, ended near or below parallel spins and wasn't followed up. DFT often gives a metal weak moments that the real one lacks, so this one's may not be real."]}, "run_times": {"this_property": ["The learned potential PET-OMat, first guess at the structure, which DFT may not use (38 atoms): 10 s on 4 vCPUs (AMD EPYC).", "The learned potential PET-OMat, screening and relaxations of candidate slabs, 4 runs: from 31 s (at most 96 atoms, 1 face) to 3.0 min (at most 200 atoms, 9 faces) on 16 vCPUs, summing to 6.3 min.", "r²SCAN relaxation in a fixed cell, 5 runs (76 atoms, spin-polarised, cell with vacuum): from 3.2 min (20 k-points, 5 steps) to 9.8 min (15 k-points, 8 steps) on 16 vCPUs (AMD EPYC), summing to 29 min.", "r²SCAN single point, 8 runs (spin-polarised): from 47 s (38 atoms, 7×7×7 k-mesh) to 8.5 min (76 atoms, 42 k-points, cell with vacuum) on 16 vCPUs (AMD EPYC), summing to 41 min.", "Together these used 21 vCPU-hours.", "These runs were for 5 cuts of its faces together."]}}